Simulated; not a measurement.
{"material": "Eu on BeTe(110)", "family": "semiconductors under one contact", "design": {"semiconductor": "BeTe", "face": "(110)", "contact": "Eu"}, "name": "Eu on BeTe(110)", "semiconductor": "BeTe", "semiconductor_face": "(110)", "contact": "Eu", "contact_structure": "bcc", "contact_space_group": "Im-3m", "spin": "collinear, started from parallel moments", "terminating_element": null, "segregated_element": null, "method": "Periodic cells of alternating semiconductor and contact, each with two interfaces and its own orientation of the contact, which takes the strain. The learned potential PET-MAD chose each cell's endings and arrangement. Our DFT code then relaxed all but the semiconductor's middle in r²SCAN (PAW, 480 eV). A barrier joins r²SCAN's Fermi level to the bulk's HSE06 band edges through the electrostatic potential in that middle, with spin–orbit coupling in the valence edge. It and the interface energy are means of the cell's two interfaces. The interface energy is against the bulk semiconductor and the strained contact, whose strain energy is r²SCAN's, at the chemical potentials given, which are in the middle of any range that is left free, and against the pure element for any added atoms. What any stress in that crystal adds to their difference is taken out. The comparison with measurements doesn't test that strain energy. The interface energy with no reservoir has each cell at the potentials that favour it least, of those that the two crystals allow. A relaxation has settled once its forces are under 0.12 eV/Å and the next step promises under 0.03 eV, or once they are under 0.35 eV/Å and two steps have gained under 0.03 eV.", "check_against_measurements": {"summary": "The calculated electron barriers were compared with 84 published values, for cleanly laid metals and a few silicides on 16 semiconductors, and their difference between two semiconductors under one contact was 0.42 eV off (root mean square), or 0.38 eV without two partly finished cases. Diamond, SiC, GaN and ZnO were then set aside, as their barriers had been 0.6 to 1.2 eV off in separate checks of changing the contact, and on the other eleven it was 0.30 eV off, against 0.58 eV for predicting none, with barriers that were 0.16 eV too low on average, and nearly 0.4 eV on ZnS, ZnTe and CdTe. The difference between two contacts on one III–V crystal was worse than predicting none, and so was that between two nitrides or other such compounds on Si or Ge. On Ge, counting a later comparison, six of the seven contacts that were calculated under 0.35 eV measure 0.49 to 0.60. The ordered alloys, InAs, GaSb, AlSb, AlP, BP, BAs, BeTe, CdSe, the polar faces of CdS, compound contacts on any of these but Si and Ge, hole barriers, interface energies and the effect of changing the face are unchecked.", "properties": {"electron barrier": {"bar": "missed, with an error in a change of 0.42 eV, against a bar of 0.40 and 1.50 for predicting no change, once two partly finished cases are counted", "least_change_taken_as_resolved": "0.45 eV"}}, "failed": {"a barrier's change between two contacts on one III–V crystal": "an error in a change of 0.22 eV, against a bar of 0.40 and 0.17 for predicting no change", "a barrier's change between two nitrides or other such compounds on Si or Ge": "an error in a change of 0.36 eV, against a bar of 0.40 and 0.26 for predicting no change"}}, "notes": ["every interface is clean and at 0 K; the search lets the outer 3 to 4 Å of each crystal mix, which for a reactive metal can take up most or all of the contact, as that may be only 11 Å thick", "the search is short and can miss the lowest arrangement, and the barriers have no image lowering or band bending", "the k-mesh is shifted to leave out the zone's centre, so states at a band's very edge aren't sampled; a negative barrier means that the Fermi level lies in the band, and its size is rough", "VASP supplied the band edges' small steps from the k-mesh to the true extrema, and the spin–orbit shift", "the learned potential was given Sr in place of Eu"], "caution": "Some of these results are doubtful; see the notes after them.", "electron_barrier_eV": 1.17, "hole_barrier_eV": 1.24, "hse06_band_gap_eV": 2.41, "interface_energy_J_per_m2": -3.28, "interface_energy_with_no_reservoir_J_per_m2": -2.98, "values_are": "means over the cells", "cells_without_a_result": 0, "barrier_standard_error_eV": 0.14, "barrier_standard_error_is": "from the 0.14 eV by which such a contact's cells usually scatter", "chemical_potentials_against_the_elements_eV": {"Be": -0.47, "Te": -0.47, "Eu": 0.0}, "cells": [{"contact_face": "(100)", "contact_strains_percent": [0.6, -5.1], "area_angstrom2": 113.3, "formula": "Be69Eu35Te78", "electron_barrier_eV": 1.17, "hole_barrier_eV": 1.24, "interface_energy_J_per_m2": -3.28, "rough_electron_barriers_at_the_semiconductors_upper_and_lower_faces_from_the_field_in_its_middle_eV": [1.11, 1.24], "depth_of_the_deepest_atom_whose_bonding_differs_from_the_bulks_angstrom": 4.1, "k_mesh": [4, 2, 1], "largest_force_eV_per_angstrom": 0.066, "relaxation_settled": true, "thickest_mixed_layer_angstrom": 9.3, "contact_atoms": 35, "contact_atoms_over_3.6_angstrom_from_the_semiconductors": 0, "structure_from_the_learned_potential": {"lattice_angstrom": [[-8.005, 5.66, 0.0], [-4.002, -11.32, 0.0], [-2.096, 2.323, 45.196]], "species": ["Te", "Te", "Te", "Te", "Te", "Eu", "Eu", "Eu", "Eu", "Te", "Eu", "Te", "Eu", "Te", "Eu", "Te", "Be", "Be", "Eu", "Te", "Eu", "Te", "Eu", "Be", "Be", "Be", "Be", "Be", "Eu", "Be", "Te", "Te", "Be", "Te", "Be", "Be", "Te", "Be", "Te", "Be", "Be", "Be", "Be", "Te", "Te", "Be", "Te", "Te", "Te", "Te", "Te", "Te", "Te", "Te", "Be", "Be", "Be", "Be", "Be", "Te", "Te", "Te", "Te", "Te", "Be", "Be", "Be", "Be", "Be", "Te", "Te", "Te", "Te", "Te", "Be", "Be", "Be", "Be", "Be", "Te", "Te", "Te", "Te", "Te", "Be", "Be", "Be", "Be", "Be", "Te", "Te", "Te", "Te", "Te", "Be", "Be", "Be", "Be", "Be", "Te", "Te", "Te", "Te", "Te", "Be", "Be", "Be", "Be", "Be", "Te", "Te", "Te", "Te", "Te", "Be", "Be", "Be", "Be", "Be", "Te", "Te", "Te", "Te", "Te", "Be", "Be", "Be", "Be", "Be", "Be", "Te", "Be", "Te", "Be", "Be", "Te", "Te", "Te", "Be", "Be", "Eu", "Be", "Be", "Be", "Be", "Te", "Te", "Be", "Te", "Eu", "Be", "Eu", "Eu", "Te", "Te", "Eu", "Eu", "Te", "Eu", "Te", "Te", "Te", "Eu", "Te", "Eu", "Eu", "Eu", "Eu", "Te", "Te", "Eu", "Eu", "Eu", "Eu", "Eu", "Eu", "Eu", "Eu", "Eu", "Eu", "Eu", "Eu"], "cartesian_positions_angstrom": [[-5.498, 0.752, -19.533], [-5.371, -8.416, -19.004], [-9.249, -1.015, -18.758], [-9.216, -6.002, -18.019], [-4.892, -3.912, -17.549], [-1.541, -3.407, -17.904], [-4.069, 2.397, -17.017], [-6.63, -0.9, -16.525], [-3.766, -7.02, -16.312], [-2.576, -0.503, -16.621], [-7.249, -4.926, -15.582], [-7.124, 2.112, -15.687], [-7.49, 5.303, -15.6], [-9.814, -3.384, -14.594], [-3.743, -2.727, -14.541], [-6.686, -7.761, -14.269], [-7.673, -2.52, -13.623], [-6.17, -1.367, -13.125], [-3.812, 0.897, -12.866], [-3.34, -5.571, -13.334], [-8.235, 1.148, -12.791], [-8.306, 4.661, -12.445], [-4.109, -8.59, -12.23], [-6.033, -3.114, -12.054], [-4.417, -1.758, -11.866], [-7.765, -1.736, -11.557], [-3.899, -3.83, -11.633], [-2.407, -2.01, -11.426], [-8.835, -6.402, -11.065], [-5.961, -0.648, -11.052], [-9.524, -3.31, -10.506], [-6.097, 1.699, -10.289], [-3.565, -0.677, -10.182], [-2.238, 1.568, -10.056], [-1.222, -0.606, -10.15], [-3.921, -5.417, -9.525], [-5.991, -4.528, -10.109], [-7.851, -0.143, -9.995], [-1.928, -4.198, -9.956], [-9.871, -2.806, -8.097], [-6.013, 2.818, -8.011], [-5.991, -2.903, -8.028], [-6.118, -8.481, -7.96], [-8.02, 4.309, -8.105], [-3.978, -7.166, -7.975], [-1.968, -2.783, -7.895], [-8.058, -7.05, -7.996], [-4.015, -1.482, -7.971], [-7.913, -1.372, -7.926], [-6.004, -4.245, -6.004], [-6.004, 1.415, -6.004], [-2.001, -4.245, -6.004], [-6.004, -9.905, -6.004], [-10.006, -4.245, -6.004], [-4.002, 0.0, -6.004], [-8.005, -5.66, -6.004], [0.0, 0.0, -6.004], [-4.002, -5.66, -6.004], [-8.005, 0.0, -6.004], [-4.002, -1.415, -4.002], [-8.005, -7.075, -4.002], [-8.005, 4.245, -4.002], [-4.002, -7.075, -4.002], [-8.005, -1.415, -4.002], [-6.004, -8.49, -4.002], [-6.004, -2.83, -4.002], [-10.006, -2.83, -4.002], [-2.001, -2.83, -4.002], [-6.004, 2.83, -4.002], [-6.004, -9.905, -2.001], [-6.004, -4.245, -2.001], [-10.006, -4.245, -2.001], [-2.001, -4.245, -2.001], [-6.004, 1.415, -2.001], [-4.002, -5.66, -2.001], [-4.002, 0.0, -2.001], [-8.005, 0.0, -2.001], [-4.002, -11.32, -2.001], [-8.005, -5.66, -2.001], [-4.002, -7.075, 0.0], [-4.002, -1.415, 0.0], [-8.005, -1.415, 0.0], [-8.005, 4.245, 0.0], [-8.005, -7.075, 0.0], [-2.001, -2.83, 0.0], [-6.004, -8.49, 0.0], [-6.004, 2.83, 0.0], [-10.006, -2.83, 0.0], [-6.004, -2.83, 0.0], [-2.001, -4.245, 2.001], [-6.004, -9.905, 2.001], [-6.004, 1.415, 2.001], [-10.006, -4.245, 2.001], [-6.004, -4.245, 2.001], [-4.002, -11.32, 2.001], [-4.002, -5.66, 2.001], [-8.005, -5.66, 2.001], [-8.005, 0.0, 2.001], [-4.002, 0.0, 2.001], [-8.005, 4.245, 4.002], [-4.002, -7.075, 4.002], [-8.005, -7.075, 4.002], [-8.005, -1.415, 4.002], [-4.002, -1.415, 4.002], [-10.006, -2.83, 4.002], [-2.001, -2.83, 4.002], [-6.004, -2.83, 4.002], [-6.004, 2.83, 4.002], [-6.004, -8.49, 4.002], [-10.006, -4.245, 6.004], [-2.001, -4.245, 6.004], [-6.004, -4.245, 6.004], [-6.004, 1.415, 6.004], [-6.004, -9.905, 6.004], [-8.005, 0.0, 6.004], [-4.002, -11.32, 6.004], [-4.002, 0.0, 6.004], [-8.005, -5.66, 6.004], [-4.002, -5.66, 6.004], [-8.043, -1.443, 7.974], [-7.998, 4.216, 8.002], [-8.016, -7.115, 8.082], [-4.047, -7.033, 8.076], [-3.934, -1.38, 8.043], [-6.027, 2.76, 7.933], [-6.006, -2.768, 7.984], [-10.051, -2.822, 7.961], [-5.973, -8.505, 7.993], [-2.01, -2.946, 8.029], [-10.145, -6.619, 9.602], [-6.199, 1.264, 9.895], [-4.167, -5.5, 10.029], [-10.02, -4.27, 9.917], [-8.248, -0.238, 10.057], [-4.033, 0.099, 9.984], [-2.056, -4.304, 10.041], [-5.97, -9.735, 10.165], [-5.897, -3.829, 10.131], [-8.153, -6.713, 10.571], [-5.728, 3.311, 11.2], [-0.913, -1.585, 11.206], [-8.039, -4.121, 11.322], [-6.364, -7.852, 11.729], [-3.847, 1.92, 11.812], [-6.923, -5.9, 12.171], [-8.406, -1.597, 12.134], [-4.485, -6.382, 12.38], [-8.182, -7.527, 12.548], [-3.866, -0.665, 12.339], [-11.205, -3.685, 12.815], [-8.528, -5.306, 13.149], [-6.56, 0.931, 13.12], [-5.81, -3.246, 13.472], [-6.443, 4.45, 13.542], [-9.331, 2.116, 14.267], [-6.992, -6.769, 15.26], [-10.298, -0.8, 15.065], [-8.725, -3.792, 15.321], [-2.392, -0.736, 15.272], [-4.944, -9.171, 15.919], [-4.62, -4.644, 16.588], [-5.577, -0.191, 16.134], [-7.066, 2.683, 16.557], [-8.533, -7.201, 18.305], [-10.643, -4.679, 17.924], [-6.878, -2.704, 17.889], [-3.597, 0.968, 18.5], [-5.046, -7.16, 18.616], [-1.113, -1.316, 18.469], [-8.798, 1.059, 21.844], [-7.292, -5.614, 21.495], [-5.453, -9.888, 21.824], [-6.744, 3.464, 20.854], [-5.782, -0.717, 21.718], [-3.083, -3.725, 19.575], [-9.858, -2.098, 21.444], [-10.325, -5.249, 24.418], [-4.466, 2.231, 24.964], [-2.261, -2.229, 23.738], [-8.464, -0.058, 24.964], [-6.216, -3.328, 24.887], [-4.531, -7.199, 25.102]]}, "structure_relaxed_in_r2scan": {"lattice_angstrom": [[-8.005, 5.66, 0.0], [-4.002, -11.32, 0.0], [-2.09, 2.499, 43.631]], "species": ["Te", "Te", "Te", "Te", "Te", "Eu", "Eu", "Eu", "Eu", "Te", "Eu", "Te", "Eu", "Te", "Eu", "Te", "Be", "Be", "Eu", "Te", "Eu", "Te", "Eu", "Be", "Be", "Be", "Be", "Be", "Eu", "Be", "Te", "Te", "Be", "Te", "Be", "Be", "Te", "Be", "Te", "Be", "Be", "Be", "Be", "Te", "Te", "Be", "Te", "Te", "Te", "Te", "Te", "Te", "Te", "Te", "Be", "Be", "Be", "Be", "Be", "Te", "Te", "Te", "Te", "Te", "Be", "Be", "Be", "Be", "Be", "Te", "Te", "Te", "Te", "Te", "Be", "Be", "Be", "Be", "Be", "Te", "Te", "Te", "Te", "Te", "Be", "Be", "Be", "Be", "Be", "Te", "Te", "Te", "Te", "Te", "Be", "Be", "Be", "Be", "Be", "Te", "Te", "Te", "Te", "Te", "Be", "Be", "Be", "Be", "Be", "Te", "Te", "Te", "Te", "Te", "Be", "Be", "Be", "Be", "Be", "Te", "Te", "Te", "Te", "Te", "Be", "Be", "Be", "Be", "Be", "Be", "Te", "Be", "Te", "Be", "Be", "Te", "Te", "Te", "Be", "Be", "Eu", "Be", "Be", "Be", "Be", "Te", "Te", "Be", "Te", "Eu", "Be", "Eu", "Eu", "Te", "Te", "Eu", "Eu", "Te", "Eu", "Te", "Te", "Te", "Eu", "Te", "Eu", "Eu", "Eu", "Eu", "Te", "Te", "Eu", "Eu", "Eu", "Eu", "Eu", "Eu", "Eu", "Eu", "Eu", "Eu", "Eu", "Eu"], "cartesian_positions_angstrom": [[-5.215, 0.601, -19.547], [-5.238, -8.43, -18.942], [-9.19, -0.995, -18.534], [-9.084, -6.062, -17.78], [-4.812, -4.002, -17.42], [-1.541, -3.451, -17.682], [-3.972, 2.28, -16.952], [-6.769, -1.023, -16.277], [-3.732, -7.004, -16.252], [-2.391, -0.55, -16.548], [-7.135, -4.964, -15.469], [-6.94, 2.028, -15.528], [-7.362, 5.216, -15.507], [-9.716, -3.38, -14.632], [-3.84, -2.642, -14.558], [-6.535, -7.846, -14.34], [-7.707, -2.471, -13.586], [-6.182, -1.345, -13.116], [-4.148, 1.134, -12.826], [-3.36, -5.49, -13.356], [-8.298, 1.141, -12.717], [-7.977, 4.832, -12.373], [-4.072, -8.692, -12.349], [-5.783, -2.926, -11.801], [-4.269, -1.568, -12.028], [-7.696, -1.732, -11.534], [-3.522, -3.532, -11.798], [-2.238, -1.633, -11.759], [-8.851, -6.269, -10.948], [-5.894, -0.634, -11.059], [-9.558, -3.195, -10.51], [-6.182, 1.742, -10.296], [-3.408, -0.664, -10.282], [-2.238, 1.671, -10.136], [-1.174, -0.527, -10.215], [-4.021, -5.441, -9.504], [-6.088, -4.48, -10.023], [-7.854, -0.176, -9.967], [-1.984, -4.331, -9.909], [-9.89, -2.758, -8.086], [-6.051, 2.842, -8.001], [-5.976, -2.892, -8.026], [-6.12, -8.492, -7.986], [-8.056, 4.313, -8.095], [-4.016, -7.174, -7.931], [-1.992, -2.811, -7.944], [-8.081, -7.077, -7.955], [-3.992, -1.452, -8.026], [-7.904, -1.386, -7.895], [-6.004, -4.245, -6.004], [-6.004, 1.415, -6.004], [-2.001, -4.245, -6.004], [-6.004, -9.905, -6.004], [-10.006, -4.245, -6.004], [-4.002, 0.0, -6.004], [-8.005, -5.66, -6.004], [0.0, 0.0, -6.004], [-4.002, -5.66, -6.004], [-8.005, 0.0, -6.004], [-4.002, -1.415, -4.002], [-8.005, -7.075, -4.002], [-8.005, 4.245, -4.002], [-4.002, -7.075, -4.002], [-8.005, -1.415, -4.002], [-6.004, -8.49, -4.002], [-6.004, -2.83, -4.002], [-10.006, -2.83, -4.002], [-2.001, -2.83, -4.002], [-6.004, 2.83, -4.002], [-6.004, -9.905, -2.001], [-6.004, -4.245, -2.001], [-10.006, -4.245, -2.001], [-2.001, -4.245, -2.001], [-6.004, 1.415, -2.001], [-4.002, -5.66, -2.001], [-4.002, 0.0, -2.001], [-8.005, 0.0, -2.001], [-4.002, -11.32, -2.001], [-8.005, -5.66, -2.001], [-4.002, -7.075, 0.0], [-4.002, -1.415, 0.0], [-8.005, -1.415, 0.0], [-8.005, 4.245, 0.0], [-8.005, -7.075, 0.0], [-2.001, -2.83, 0.0], [-6.004, -8.49, 0.0], [-6.004, 2.83, 0.0], [-10.006, -2.83, 0.0], [-6.004, -2.83, 0.0], [-2.001, -4.245, 2.001], [-6.004, -9.905, 2.001], [-6.004, 1.415, 2.001], [-10.006, -4.245, 2.001], [-6.004, -4.245, 2.001], [-4.002, -11.32, 2.001], [-4.002, -5.66, 2.001], [-8.005, -5.66, 2.001], [-8.005, 0.0, 2.001], [-4.002, 0.0, 2.001], [-8.005, 4.245, 4.002], [-4.002, -7.075, 4.002], [-8.005, -7.075, 4.002], [-8.005, -1.415, 4.002], [-4.002, -1.415, 4.002], [-10.006, -2.83, 4.002], [-2.001, -2.83, 4.002], [-6.004, -2.83, 4.002], [-6.004, 2.83, 4.002], [-6.004, -8.49, 4.002], [-10.006, -4.245, 6.004], [-2.001, -4.245, 6.004], [-6.004, -4.245, 6.004], [-6.004, 1.415, 6.004], [-6.004, -9.905, 6.004], [-8.005, 0.0, 6.004], [-4.002, -11.32, 6.004], [-4.002, 0.0, 6.004], [-8.005, -5.66, 6.004], [-4.002, -5.66, 6.004], [-8.031, -1.387, 8.018], [-8.008, 4.218, 7.993], [-8.07, -7.169, 8.16], [-4.045, -7.028, 8.046], [-3.99, -1.393, 8.006], [-6.083, 2.784, 7.95], [-6.032, -2.765, 7.983], [-10.03, -2.77, 7.947], [-5.98, -8.525, 8.026], [-1.974, -2.87, 7.989], [-9.505, -6.281, 10.17], [-6.15, 1.375, 9.992], [-4.066, -5.49, 10.012], [-10.048, -4.049, 10.007], [-8.202, -0.131, 10.142], [-4.019, -0.003, 10.006], [-2.016, -4.207, 10.021], [-5.863, -9.999, 9.993], [-5.888, -3.923, 10.071], [-7.802, -7.201, 10.778], [-5.551, 3.277, 11.523], [-0.703, -1.539, 11.216], [-7.878, -4.889, 10.91], [-6.089, -8.268, 11.733], [-3.813, 1.759, 11.541], [-6.73, -6.276, 12.282], [-8.306, -1.269, 12.302], [-4.326, -6.565, 12.222], [-7.82, -8.015, 12.687], [-3.848, -0.909, 12.27], [-10.542, -3.634, 13.074], [-8.705, -6.152, 12.355], [-6.414, 1.077, 13.346], [-5.968, -3.276, 13.302], [-6.625, 4.52, 13.757], [-9.346, 2.263, 14.521], [-7.358, -6.406, 15.247], [-10.498, -0.598, 14.956], [-8.606, -3.31, 15.58], [-2.22, -0.274, 15.053], [-4.836, -8.717, 15.727], [-4.801, -4.542, 16.591], [-5.329, 0.136, 16.22], [-7.153, 2.774, 16.757], [-8.595, -7.055, 18.246], [-10.685, -4.458, 17.762], [-6.739, -2.289, 17.853], [-3.639, 1.163, 18.716], [-5.109, -7.119, 18.5], [-1.081, -0.906, 18.428], [-8.732, 0.919, 20.551], [-7.416, -5.95, 21.154], [-5.035, -9.962, 21.08], [-6.803, 3.504, 20.708], [-5.714, -0.495, 21.14], [-3.287, -3.222, 19.235], [-9.499, -2.231, 20.916], [-10.271, -5.137, 23.251], [-4.126, 2.351, 23.694], [-2.215, -2.042, 22.651], [-8.455, 0.073, 23.756], [-6.12, -3.18, 23.431], [-4.324, -7.071, 23.745]]}}], "notes_on_the_results": {"notes": ["in cell 1 the two interfaces together are rich in the semiconductor's anions, as the search could choose among a face's endings and add atoms; a real contact with fewer to draw on could have another barrier", "in cell 1 none of the contact's atoms is clear of the semiconductor's, so the Fermi level is the reacted layer's, which needn't be a metal", "a thin film of so reactive a metal may not keep the strain whose energy is taken out of the interface energy, and that strain energy is worth about 0.01 J/m², or under 1% of the interface energy", "in the cell part of the thin contact has sheared or left its crystal's sites, and the interface energy includes what that gained", "in its cell the two crystals have mixed, so the interface isn't abrupt: the barrier there is that of the mixed layer found, and not of the contact's own crystal and face, and the interface energy includes the heat of that reaction, as far as this thin cell and short search let it go", "the search could add or remove atoms at the chemical potentials given, as if from a reservoir, and the interface energy includes what that gained; had the two crystals been their only source, with pure elements left over, the same cells would give −2.98 J/m², or less if those elements reacted in turn", "the learned potential has this contact's own cell up to 8% from r²SCAN's, so its choice of cells is less sure", "the learned potential has no spin; in r²SCAN the moments were started parallel, and some may have turned over; no other start was tried, though another order may lie lower, and the real crystal may be antiferromagnetic or nonmagnetic"]}, "run_times": ["structure search with the learned potential PET-MAD, 2 runs (132 to 182 atoms): 496 to 619 s each on 16 vCPUs (AMD EPYC, Intel Xeon).", "r²SCAN relaxation in our DFT code (182 atoms): 2,320 s on 60 vCPUs (Intel Xeon).", "r²SCAN single point in our DFT code (182 atoms): 3,405 s on 60 vCPUs (Intel Xeon).", "r²SCAN relaxation of the bulk contact, strained and unstrained, in our DFT code (1 atoms): 50 s on 4 vCPUs (AMD EPYC)."]}